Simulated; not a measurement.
{"formula": "BeSiP2", "space_group": "I-42d", "property": "point defect", "of": {"defect": "P vacancy"}, "method": {"name": "HSE06 supercell at one k-point, with the atoms held where r²SCAN left them after a search in PBEsol, and corrected for its size", "program": "VASP 6.6.1, with our DFT code for the band gap and the permittivities, and pydefect 0.10.1 for the correction", "known_error": "Seven anion vacancies' levels were 0.5 eV from measured ones on average."}, "notes": ["Charges from +3 to −1 were calculated, in a supercell of 48 atoms whose images lie 9.6 Å apart. There, at one mean-value k-point, away from Γ, VASP relaxed twelve defect structures with PBEsol, and then, with r²SCAN, the best at each charge that the defect held. A relaxation stops, often at its first step in the second functional, once it is predicted to gain under 4 meV more in the first or 8 meV in the second, and that gain is counted. One that runs out of steps may have up to 50 meV left. The size correction (after Kumagai and Oba) uses a static permittivity of 9.7 to 10.1 by axis.", "The remaining notes are on the crystal's structure and ground state.", "The gap in r²SCAN is typically 20 to 30% too narrow, by our tests."], "structure": {"cell": {"a": 5.117, "c": 10.201}, "sites": [["Be", "4a", 0, 0, 0], ["Si", "4b", 0, 0, 0.5], ["P", "8d", 0.2367, 0.25, 0.125]], "relaxed_in": "r²SCAN", "starting_structure": "a calculated one from the Alexandria database"}, "values": {"host_band_gap_eV": 1.87, "stable_charges": [1, 0, -1], "transition_levels": [{"charges": "+1/0", "above_valence_band_eV": 1.1, "below_conduction_band_eV": 0.77}, {"charges": "0/-1", "above_valence_band_eV": 1.74, "below_conduction_band_eV": 0.13}]}, "ground_state": {"method": "r²SCAN", "program": "our DFT code", "energy_above_hull_meV_per_atom": 0, "magnetic_order": "none"}, "notes_on_the_results": {"notes": ["VASP then ran HSE06 on three of the defect's structures and on the perfect cell, with the atoms held. Those are the states that were stable in r²SCAN or might become so, and the hybrid hasn't tested any other charge. The valence-band top is the perfect cell's highest level, moved by r²SCAN's step from its k-point to the true top, and the gap of 1.9 eV is HSE06's by our DFT code.", "As the Fermi level rises through the gap, the defect's charge goes from +1 to 0, then −1. (+1/0) lies 1.10 eV above the valence-band top and 0.77 eV below the conduction-band bottom. (0/−1) lies 1.74 eV above the valence-band top and 0.13 eV below the conduction-band bottom.", "Counting from the valence-band top, the study from r²SCAN's energies, in the same gap, has (+1/0) at 1.10 eV; (0/−1) at 1.81 eV.", "At a charge of +1, its 2 nearest Be (at first 2.17 Å away) move about 0.35 Å outwards, and its 2 nearest Si (at first 2.25 Å away) move about 0.15 Å inwards. At a charge of 0, with one unpaired electron and 58% of the atoms' spin on two Si, its 2 nearest Be (at first 2.17 Å away) move about 0.3 Å outwards, and its 2 nearest Si (at first 2.25 Å away) move about 0.2 Å inwards. At a charge of −1, its 2 nearest Be (at first 2.17 Å away) move by up to 0.2 Å outwards and 0.1 Å inwards, and its 2 nearest Si (at first 2.25 Å away) move about 0.25 Å inwards."]}, "run_times": {"this_property": ["Our DFT code, r²SCAN single point (8 atoms, 75 k-points): 4 s on 4 vCPUs (Intel Xeon 6975P-C).", "Our DFT code, HSE06 single point with band energies (8 atoms, 147 k-points, bands at 2 k-points): 4.2 min on 16 vCPUs (Intel Xeon).", "Our DFT code, r²SCAN single point with band energies (8 atoms, 147 k-points, bands at 4 k-points): 6 s on 4 vCPUs (Intel Xeon).", "Our DFT code, r²SCAN DFPT Γ-point phonons, permittivity and Born charges with their ground state (8 atoms, 200 k-points, 600-point k-mesh for the density and further k-points of its own for the field's response): 17 s on 16 vCPUs (AMD EPYC).", "pydefect, finite-size charge corrections, 16 runs: 1 to 2 s each on 4 vCPUs, summing to 31 s.", "Its runs, timed or not, include those on the perfect crystal, and the semilocal search for the defect's structures."]}}